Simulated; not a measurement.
{"formula": "SrAg2Se2", "space_group": "R-3m", "property": "band gap under pressure", "method": {"name": "r²SCAN, from cells of slightly less and more volume with the shape and atoms relaxed, at 0 K", "program": "dft", "known_error": "In our tests of r²SCAN on nine mostly stiff crystals without moments, the gap's dE/d ln V was on average 1.0 eV from the measured one and its dE/dP 7 meV per GPa, though a soft crystal's error per GPa can be many times that."}, "notes": ["The remaining notes are on the crystal's structure and ground state.", "r²SCAN puts Cu's and Ag's filled d levels too high, so such a compound's gap is typically 0.6 to 1.1 eV too narrow, and can close."], "caution": "Some of these results are doubtful; see the notes after them.", "values": {"gap_slope_with_pressure_meV_per_GPa": 7.8, "gap_slope_with_log_volume_eV": -0.4, "least_direct_gap_slope_with_log_volume_eV": -0.4, "hydrostatic_bulk_modulus_GPa": 51.6}, "structure": {"cell": {"a": 4.336, "c": 22.178}, "sites": [["Ag", "6c", 0, 0, 0.2041], ["Sr", "3a", 0, 0, 0], ["Se", "6c", 0, 0, 0.4153]], "relaxed_in": "r²SCAN", "starting_structure": "a calculated one from the Alexandria database"}, "ground_state": {"method": "r²SCAN", "program": "dft", "energy_above_hull_meV_per_atom": 70, "band_gap_eV": 0.38, "magnetic_order": "none"}, "notes_on_the_results": {"notes": ["With 1% less and more volume (steps of 0.01 in ln V), and the shape and atoms relaxed, the pressure changes by +0.53 and −0.50 GPa, which is a bulk modulus of 51.6 GPa. Each 1% of volume changes a by 0.26% and c by 0.47%.", "The r²SCAN gap changes by +5 meV when squeezed and by −3 meV when stretched, so dE/d ln V is −0.40 eV and dE/dP is 7.8 meV per GPa.", "The gap stays direct, so the least direct gap has nearly the same slope.", "In this method a strain lowers the structure's energy, so it is mechanically unstable, and these results are for it with its symmetry kept.", "A slope of under 1 eV in the volume is within the method's error, so even its sign is unsure.", "The remaining notes are on the crystal's structure and ground state.", "Another structure of this formula, one from OQMD in space group P-3m1, lies 69 meV per atom below the crystal."]}, "run_times": {"this_property": ["r²SCAN relaxation in a fixed cell, 5 runs (5 atoms, 392 k-points): from 12 s (1 step) to 26 s (4 steps) on 4 vCPUs (Intel Xeon), summing to 95 s.", "r²SCAN single point with band energies, 3 runs (5 atoms, 196 k-points, bands at 39 k-points): 11 s each on 4 vCPUs (Intel Xeon), summing to 33 s.", "Together these used 8.5 vCPU-minutes."]}}